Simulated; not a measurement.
{"formula": "Sr2Pd4Zn3Ga", "space_group": "P-4m2", "property": "electric field gradients and quadrupole couplings", "method": {"name": "r²SCAN", "program": "dft", "known_error": "In our tests on 74 crystals, 83 quadrupole couplings of various elements lay typically 10% from the measured ones, and within 25% four times in five, though small ones can be far off."}, "caution": "Some of these results are doubtful; see the notes after them.", "values": {"sites": null}, "structure": {"cell": {"a": 4.356, "c": 10.369}, "sites": [["Sr", "2g", 0, 0.5, 0.2435], ["Pd", "1a", 0, 0, 0], ["Pd", "1b", 0.5, 0.5, 0], ["Pd", "2g", 0, 0.5, 0.626], ["Zn", "1c", 0.5, 0.5, 0.5], ["Zn", "2g", 0, 0.5, 0.872], ["Ga", "1d", 0, 0, 0.5]], "relaxed_in": "r²SCAN", "starting_structure": "a calculated one from the Alexandria database"}, "ground_state": {"method": "r²SCAN", "program": "dft", "energy_above_hull_meV_per_atom": 26, "magnetic_order": "none"}, "notes_on_the_results": {"notes": ["The gradients are for atoms at rest. Vzz is the tensor's principal value of largest size, in 10²¹ V/m², and η its asymmetry. C_Q is the size of eQVzz/h, for ⁶⁹Ga, which has spin 3/2 and Q = +171 mb (Stone, IAEA, INDC(NDS)-0833, 2021). A site's number counts its element's sites in the structure's order. None is given as a value, since a gradient at Ga didn't settle.", "The gradient at Ga didn't settle, since its Vzz of about −0.41 changes by 0.15 on a coarser mesh of k-points.", "Vzz at other sites: Sr −0.81, Pd1 +7.36, Pd2 +7.37, Pd3 −3.95, Zn1 +2.25, Zn2 −4.42.", "At another element's site that isn't called unsure, a coarser mesh of k-points may change the gradient by up to a quarter, or by 0.04 × 10²¹ V/m² where it is small."]}, "run_times": {"this_property": ["r²SCAN single point with electric field gradients, 2 runs (10 atoms): 16 s (968 k-points) and 25 s (1,960 k-points) on 16 vCPUs (AMD EPYC)."]}}